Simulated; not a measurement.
{"formula": "KLiNpBr6", "space_group": "P-31c", "property": "electric field gradients and quadrupole couplings", "method": {"name": "r²SCAN+U (U = 1 eV on Np)", "program": "dft", "known_error": "In our tests on 74 crystals, none a known magnet or with a U, 83 quadrupole couplings lay typically 10% from the measured ones, but small ones can be far off, and in four salts with nearly degenerate d orbitals Fe's Mössbauer splittings were mostly 1.6 to 3 times too large."}, "notes": ["The gradients are for atoms at rest. Vzz is the tensor's principal value of largest size. A coupling is the size of eQVzz/h, for the isotope's tabulated quadrupole moment Q (Stone, IAEA, INDC(NDS)-0833, 2021).", "Spin–orbit coupling is left out, which can move the gradients at and beside Np. In our tests it moved some heavy elements' by next to nothing, and Bi's in Bi₂Se₃ by over half.", "The gradients are those of the magnetic state, whose order, uneven filling of the orbitals or slight distortion can give a site a gradient or an asymmetry that the structure's symmetry forbids. Where it makes a site's atoms differ, the largest is given. An NQR line leaves out the hyperfine field of that order, which would split it.", "The remaining notes are on the crystal's structure and ground state.", "The ground state's moments on neptunium are the spins alone, without the orbital moments that spin–orbit coupling brings. The real moments on neptunium, and their order, may be quite different, or they may vanish.", "With spin–orbit coupling a gap in r²SCAN+U is usually too narrow, so it needn't be nearer the real one than the gap without.", "r²SCAN+U can choose the wrong magnetic order, or give one to a crystal that really has none."], "caution": "The crystal's structure or ground state is in some doubt; see the notes after the results.", "structure": {"cell": {"a": 7.128, "c": 14.418}, "sites": [["K", "2b", 0, 0, 0], ["Li", "2c", "1/3", "2/3", 0.25], ["Np", "2d", "2/3", "1/3", 0.25], ["Br", "12i", -0.0007, 0.3636, 0.64]], "relaxed_in": "r²SCAN+U (U = 1 eV on Np)", "starting_structure": "a calculated one from the Alexandria database"}, "values": {"sites": {"K": {"Vzz_1e21_V_per_m2": -0.5, "asymmetry": 0.0, "isotope": "39K", "quadrupole_coupling_size_MHz": 0.723, "highest_NQR_line_MHz": 0.361}, "Li": {"Vzz_1e21_V_per_m2": 0.0}, "Np": {"Vzz_1e21_V_per_m2": null}, "Br": {"Vzz_1e21_V_per_m2": 10.8, "asymmetry": 0.62, "Vzz_axis": "towards a neighbouring Np", "isotope": "79Br", "quadrupole_coupling_size_MHz": 80.8, "highest_NQR_line_MHz": 42.9}}}, "ground_state": {"method": "r²SCAN+U", "program": "dft", "energy_above_hull_meV_per_atom": 12, "magnetic_order": "ferromagnetic", "kind_of_order_is_decided_in_this_method": false}, "notes_on_the_results": {"notes": ["In 10²¹ V/m², Vzz comes out as +0.65 (asymmetry 0.00) at Np. That isn't given as a value, since the f shell may be partly filled, and this calculation can't be relied on for which of its orbitals are filled.", "By Löwdin's projections, Br's p orbital along the axis of Vzz holds 1.71 electrons, and the two across it 1.86 each on average. These counts move charge from anions to cations, so they compare only between sites with like neighbours, and to about 0.03 electron. In our tests an imbalance of under 0.2 electron followed the gradient poorly.", "At Li, Vzz is under 0.005 in size, and is counted as zero.", "The remaining notes are on the crystal's structure and ground state.", "The magnetic order is undecided, since the lowest states are too close to rank with confidence. The spins lie 7.1 Å or more apart and hardly couple, so they would be paramagnetic at all but the lowest temperatures.", "The gap depends on the order: in r²SCAN+U and on the same k-points, another state, with opposed spins and no net moment, has a gap that is 0.07 eV wider.", "The electrons with a U may settle in several states, and this is the lowest that a search found in this cell."]}, "run_times": {"this_property": ["r²SCAN+U single point with electric field gradients (18 atoms, 75 k-points, spin-polarised): 39 s on 16 vCPUs (Intel Xeon).", "r²SCAN+U single point (18 atoms, 75 k-points, spin-polarised): 43 s on 16 vCPUs (Intel Xeon).", "Together these used 22 vCPU-minutes."]}}